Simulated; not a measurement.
{"formula": "SrMg5Ge3", "space_group": "Cmcm", "property": "optical response and colour of a metal", "method": {"name": "r²SCAN", "program": "dft", "known_error": "In our tests on 21 metals, its reflectance near 633 nm missed the measured one by 4 percentage points in the median, but by 19 to 28 in copper, TiN and AuAl₂, and in an earlier test by 38 in VN."}, "notes": ["The spectrum is that of independent particles, without local fields or spin–orbit coupling. The free electrons' damping isn't calculated, but taken as 0.1 eV. The transitions between bands are smeared by 0.1 eV, and their lifetimes, which would smooth peaks and dips, are left out.", "A reflectance is a flat surface's at normal incidence, and the colour is that of its mirror reflection in daylight. They and ε are means over polarisations. The film is free-standing and has that mean ε, and the sunlight is AM1.5G. The sphere is far smaller than the wavelength, and a value for a range is a mean over photon energy."], "caution": "Some of these results are doubtful; see the notes after them.", "structure": {"cell": {"a": 4.421, "b": 14.655, "c": 12.8}, "sites": [["Sr", "4c", 0, 0.1428, 0.25], ["Mg", "4a", 0, 0, 0], ["Mg", "8f", 0, 0.1944, 0.5648], ["Mg", "8f", 0, 0.449, 0.1389], ["Ge", "4c", 0, 0.9065, 0.25], ["Ge", "8f", 0, 0.3761, 0.5555]], "relaxed_in": "r²SCAN", "starting_structure": "a calculated one from the Alexandria database"}, "values": {"unscreened_plasma_energy_of_free_electrons_eV": null, "polarisation_of_plasmon_and_onset": "none, as they are those of the mean ε", "lowest_plasmon_eV": null, "interband_onset_eV": 0.92, "reflectance_percent": {"450 nm": 55, "550 nm": 57, "633 nm": 53, "650 nm": 53}, "permittivity_at_633_nm": {"ε1": 23, "ε2": 24}, "interband_ε2": {"0.5 eV": 0.2, "0.75 eV": 0.7, "1 eV": 1.4, "1.25 eV": 5.5, "1.5 eV": 12, "2 eV": 25, "3 eV": 24, "5 eV": 5.1}, "colour_CIELAB": {"L*": 79, "a*": -2, "b*": 0, "C*": 2}, "sunlight_absorbed_by_an_opaque_piece_percent": 49, "daylight_through_a_10_nm_film_percent": 14, "width_of_hyperbolic_range_eV": 0.0, "absorption_of_a_small_sphere_in_water_um2_per_um3": {"400 to 700 nm": 8.0, "700 to 1350 nm": 1.1}, "mean_interband_ε2_from_800_to_2500_nm": 3.8}, "ground_state": {"method": "r²SCAN", "program": "dft", "energy_above_hull_meV_per_atom": 65, "magnetic_order": "none"}, "notes_on_the_results": {"notes": ["In this method it is a semimetal, whose few free carriers depend on how the Fermi level is smeared. Their plasma energy comes out about 0.7 eV (0.6 along a, 0.8 along b and 0.5 along c), which is too rough to count as a value, and the plasmon gets none either.", "Up to 8 eV, the mean ε₂ of the transitions between bands has a local peak of 31 at 2.3 eV. It first reaches 1 at 0.92 eV.", "At 633 nm, depending on the polarisation, it reflects 49% along a, 54% along b and 56% along c, a contrast of 6 points by the unrounded values.", "The absorption of a small sphere of it in water has no strong, clear peak between 0.5 and 5 eV, but rises to 84 μm² per μm³ by 5 eV. The sphere's plasmon needs ε₁ near −3.5 and a small ε₂.", "From 2.83 eV to 3.09 eV, ε₁ is negative for one polarisation and positive for another, and that is the widest of several such stretches. But to count as hyperbolic it has to be larger in size than ε₂ in both, and no such range is 0.05 eV wide. Within that stretch it comes nearest at 2.95 eV, where ε is 0.86 + 27i along a, 3.1 + 23i along b and −3.4 + 24i along c.", "The remaining notes are on the crystal's structure and ground state.", "The ground state's bands, in r²SCAN, touch or overlap only slightly, and that functional can close a real gap."]}, "run_times": {"this_property": ["r²SCAN single point with independent-particle optics (18 atoms, 180 k-points, 90-point k-mesh for the optics, 229 bands, k·p interpolation between the k-points): 1.8 min on 16 vCPUs (Intel Xeon)."]}}